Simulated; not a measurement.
{"formula": "YPO4", "space_group": "I4_1/amd", "property": "Seebeck coefficient against doping and temperature", "of": {"carriers": "holes"}, "method": {"name": "Boltzmann equation at a constant relaxation time, on HSE06's bands with spin–orbit coupling, as our own script fitted them to its levels and r²SCAN's", "program": "The DFT code and BoltzTraP2 26.3.1"}, "notes": ["BoltzTraP2 interpolated the bands from 177 k-points that symmetry leaves distinct, and misses further points near the edges by about 2 meV.", "Each mass is that of one parabolic band with as many holes and the same conductivity or Seebeck coefficient.", "The values without an axis are for grains of all orientations side by side.", "While one sign of carrier conducts, the coefficient depends on how the relaxation time changes with energy, and not on its length. The second set of values has scattering in proportion to the density of states, which in doped crystals missed measurements by more, nearly always falling short, and sometimes had the wrong sign.", "Doping only moves the Fermi level in the static crystal's bands, which is crude at 10²¹ per cm³. Phonon drag and polarons are left out, and whether the crystal can be so doped or so heated isn't calculated.", "The remaining notes are on the crystal's structure and ground state.", "The gap in r²SCAN is typically 20 to 30% too narrow, by our tests."], "caution": "Some of these results are doubtful; see the notes after them.", "structure": {"origin_choice": 2, "cell": {"a": 6.904, "c": 6.026}, "sites": [["Y", "4a", 0, 0.75, 0.125], ["P", "4b", 0, 0.25, 0.375], ["O", "16h", 0, 0.0754, 0.2157]], "relaxed_in": "r²SCAN", "starting_structure": "a measured one from the Crystallography Open Database"}, "values": {"net_doping_per_cm3": [1e+18, 1e+19, 1e+20, 1e+21], "seebeck_coefficient_microvolt_per_K": {"300 K": [667, 469, 276, 126], "600 K": [799, 601, 405, 227], "900 K": [864, 665, 468, 276]}, "seebeck_coefficient_with_scattering_by_density_of_states_microvolt_per_K": {"300 K": [610, 412, 218, 53], "600 K": [706, 508, 312, 135], "900 K": [779, 580, 383, 199]}, "seebeck_coefficient_by_axis_microvolt_per_K": {"a": {"300 K": [660, 462, 268, 117], "600 K": [783, 585, 389, 211], "900 K": [848, 650, 452, 262]}, "c": {"300 K": [719, 522, 327, 170], "600 K": [864, 666, 468, 278], "900 K": [908, 710, 511, 313]}}, "conductivity_over_relaxation_time_1e18_per_ohm_m_s": {"300 K": [0.0096, 0.096, 0.95, 8.8], "600 K": [0.0088, 0.088, 0.88, 8.5], "900 K": [0.0083, 0.083, 0.82, 8.1]}, "conductivity_over_relaxation_time_by_axis_1e18_per_ohm_m_s": {"a": {"300 K": [0.013, 0.13, 1.2, 11], "600 K": [0.011, 0.11, 1.0, 9.8], "900 K": [0.0092, 0.092, 0.92, 8.8]}, "c": {"300 K": [0.0034, 0.035, 0.36, 4.6], "600 K": [0.0053, 0.053, 0.54, 6.0], "900 K": [0.0064, 0.064, 0.65, 6.7]}}, "fermi_level_below_the_valence_band_top_eV": {"300 K": [-0.14, -0.08, -0.01, 0.08], "600 K": [-0.34, -0.22, -0.1, 0.04], "900 K": [-0.57, -0.39, -0.21, -0.02]}, "conductivity_mass_in_electron_masses": {"300 K": [2.9, 3.0, 3.0, 3.2], "600 K": [3.2, 3.2, 3.2, 3.3], "900 K": [3.4, 3.4, 3.4, 3.5]}, "seebeck_mass_in_electron_masses": {"300 K": [3.8, 3.9, 3.9, 4.8], "600 K": [5.3, 5.4, 5.4, 6.0], "900 K": [5.9, 5.9, 5.9, 6.0]}, "highest_power_factor_over_relaxation_time_1e10_W_per_m_K2_s": {"300 K": 14, "600 K": 44, "900 K": 62}, "doping_at_that_power_factor_per_cm3": {"300 K": 1e+21, "600 K": 1e+21, "900 K": 1e+21}, "seebeck_coefficient_at_that_power_factor_microvolt_per_K": {"300 K": 126, "600 K": 227, "900 K": 276}, "gap_of_these_bands_eV": 7.82}, "ground_state": {"method": "r²SCAN", "program": "dft", "energy_above_hull_meV_per_atom": 0, "magnetic_order": "none"}, "notes_on_the_results": {"notes": ["The bands are r²SCAN's, corrected by a fit to HSE06's own levels at 54 k-points. Near the edges the fit misses a point that is left out of it by about 7 meV, on average.", "The bands have a gap of 7.82 eV, against a gap of 6.59 eV in r²SCAN with spin–orbit coupling.", "Within 0.3 eV of their top, the valence bands have maxima at Γ (one valley), at a point near k = (0, 0, 0.4) (2 valleys, 0.15 eV lower) and at a point near k = (0, 0, 0.43) (2 valleys, 0.17 eV lower). Here k is in the reciprocal axes of the conventional cell. Valleys with a barrier of under 15 meV between them count as one.", "The highest power factor is sought among the dopings of 10¹⁷ to 10²¹ per cm³ that give the coefficient the carriers' own sign, and leave the Fermi level within 0.5 eV of the gap. At 300, 600 and 900 K it is still rising at one of those limits.", "The remaining notes are on the crystal's structure and ground state.", "Learned potentials relaxed some other structures of this formula and put them higher, and DFT didn't calculate them, so one may still be lower."], "on_the_method": {"known_error": "In our only tests with gaps over 1 eV in r²SCAN, on three oxides and TiCoSb, whose gaps reach 2.2 eV, it fell short of all 14 measured coefficients, typically by a third."}}, "run_times": {"this_property": ["r²SCAN+SOC single point with band energies, 3 runs (12 atoms, 4×4×4 k-mesh): from 9 s (bands at 18 k-points) to 24 s (bands at 153 k-points) on 16 vCPUs (AMD EPYC), summing to 43 s.", "r²SCAN+SOC single point with band energies, 2 runs (12 atoms, 4×4×4 k-mesh): 13 s (bands at 6 k-points) and 20 s (bands at 10 k-points) on 4 vCPUs (AMD EPYC).", "Gaussian-process model of a hybrid's correction to the bands, 3 runs: 1 to 2 s each on 4 vCPUs (Intel Xeon), summing to 5 s.", "HSE06+SOC single point with band energies, 2 runs (12 atoms, 3×3×3 k-mesh, light settings): 54 s (bands at 20 k-points) and 2.5 min (bands at 28 k-points) on 16 vCPUs (AMD EPYC).", "BoltzTraP2, band interpolation and Boltzmann transport (12 atoms, 12 bands, 177 irreducible k-points): 10 s on 4 vCPUs (Intel Xeon).", "BoltzTraP2, band interpolation and search for valleys (12 atoms, 12 bands, 177 irreducible k-points): 3 s on 4 vCPUs (Intel Xeon).", "Together these used 69 vCPU-minutes."]}}